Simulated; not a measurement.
{"formula": "BaCo(PO4)2", "space_group": "R-3", "property": "phonon spectrum", "method": {"name": "harmonic phonons by finite displacements in r²SCAN+U", "program": "The DFT code for the forces and phonopy 4.13 for the interpolation, with our own scripts for the force constants and sums", "known_error": "In our tests of r²SCAN on magnetic insulators, mostly with a U, the highest optical frequency at Γ, without any longitudinal shift, was typically 1% from the measured one and at worst 35% (17 crystals), and the entropy, which lacks the spins' part, up to 22% too low (4)."}, "notes": ["The force constants are from frozen waves at 8 distinct wavevectors, on a superlattice that is at least 9 Å across.", "Its magnetic state has less symmetry than its space group, as has any distortion that comes with it, which can split modes, and where it makes two kinds of one named point, the softer is listed.", "The LO–TO splitting is from Born charges and ε∞ found by perturbation theory with PBEsol+U, on the crystal as relaxed in PBEsol+U, with a U of 3.32 eV on Co, so the longitudinal modes and the highest frequency are less sure than the rest.", "On a superlattice under 10 Å across the displacements may be off by 5% or more, since it has few of the long waves on which they rest.", "The sums over the modes are given whether or not the crystal survives to each temperature, and leave out anharmonicity, thermal expansion and the spins' part.", "An instability between the calculated wavevectors could be missed, as could a weak one to a uniform strain.", "The Debye temperature is that of a Debye spectrum with the same mean frequency, and can lie far from the usual one, which rests on the sound waves.", "The dispersion's lines are in the reciprocal axes of the conventional cell, and run from Γ up to the wave that doubles the primitive cell. A point with * is interpolated, which is least sure for the lowest branches, and can make a real mode imaginary. At ζ = 0 the longitudinal modes have their shift for that direction. On a superlattice under 10 Å across, a low mode with * can be off by half or more, as one was in our test of HfVGe. The moments make some equivalent directions unlike. Each line is only one of those, and its indices don't say which.", "Wavevectors q are in the reciprocal axes of the conventional cell.", "The remaining notes are on the crystal's structure and ground state.", "In our tests on oxides, the gap in r²SCAN with a U missed measured ones by 0.5 eV on average, and was about as often too wide as too narrow.", "r²SCAN+U can choose the wrong magnetic order, or give one to a crystal that really has none."], "structure": {"cell": {"a": 4.715, "c": 22.67}, "sites": [["Ba", "3a", 0, 0, 0], ["Co", "3b", 0, 0, 0.5], ["P", "6c", 0, 0, 0.2346], ["O", "6c", 0, 0, 0.3018], ["O", "18f", 0.0042, 0.3696, 0.8817]], "relaxed_in": "r²SCAN+U (U = 2.3 eV on Co)", "starting_structure": "a calculated one from the Alexandria database"}, "values": {"has_imaginary_modes": false, "highest_frequency_cm-1": 1110, "optical_frequencies_at_gamma_cm-1": [84, 97, 97, 175, 175, 196, 196, 245, 246, 259, 323, 340, 340, 381, 434, 442, 442, 460, 461, 516, 528, 591, 591, 629, 629, 938, 939, 942, 942, 959, 959, 1040, 1108], "frequencies_at_zone_boundary_cm-1": {"q = (0, 1/2, 1)": [40, 79, 107, 115, 145, 163, 174, 210, 213, 229, 267, 274, 288, 292, 318, 326, 334, 394, 406, 424, 440, 489, 499, 526, 590, 623, 654, 661, 936, 942, 949, 956, 961, 1046, 1061, 1089], "q = (1/2, 0, 1/2)": [53, 80, 109, 138, 154, 156, 189, 202, 205, 218, 246, 273, 288, 296, 323, 329, 336, 400, 411, 416, 442, 485, 499, 526, 590, 615, 654, 669, 936, 942, 949, 955, 962, 1056, 1056, 1084], "q = (0, 0, 3/2)": [68, 68, 70, 70, 75, 101, 164, 164, 220, 220, 220, 221, 262, 326, 353, 353, 381, 435, 435, 436, 463, 464, 516, 543, 589, 589, 630, 630, 938, 939, 942, 942, 959, 968, 1108, 1109]}, "dispersion_cm-1": {"(ζ, 0, 0)": {"ζ = 0": [0, 0, 0, 84, 97, 102, 175, 175, 196, 205, 245, 246, 259, 323, 340, 373, 381, 434, 442, 442, 461, 479, 516, 528, 591, 591, 629, 646, 938, 939, 942, 959, 959, 1040, 1055, 1108], "ζ = 3/4*": [52, 69, 74, 109, 122, 150, 172, 179, 211, 221, 237, 249, 261, 313, 331, 357, 384, 393, 422, 439, 446, 468, 508, 524, 594, 613, 641, 657, 936, 942, 949, 955, 964, 1024, 1076, 1096], "ζ = 3/2": [40, 79, 107, 115, 145, 163, 174, 210, 213, 229, 267, 274, 288, 292, 318, 326, 334, 394, 406, 424, 440, 489, 499, 526, 590, 623, 654, 661, 936, 942, 949, 956, 961, 1046, 1061, 1089]}, "(ζ, ζ, 0)": {"ζ = 0": [0, 0, 0, 84, 97, 102, 175, 175, 196, 205, 245, 246, 259, 323, 340, 373, 381, 434, 442, 442, 461, 479, 516, 528, 591, 591, 629, 646, 938, 939, 942, 959, 959, 1040, 1055, 1108], "ζ = 1/3*": [50, 94, 99, 137, 154, 164, 194, 210, 215, 247, 251, 261, 276, 283, 284, 323, 394, 396, 413, 424, 433, 444, 514, 515, 593, 636, 654, 660, 944, 945, 949, 958, 959, 1055, 1055, 1077], "ζ = 1/2": [40, 79, 107, 115, 145, 163, 174, 210, 213, 229, 267, 274, 288, 292, 318, 326, 334, 394, 406, 424, 440, 489, 499, 526, 590, 623, 654, 661, 936, 942, 949, 956, 961, 1046, 1061, 1089]}, "(0, 0, ζ)": {"ζ = 0": [0, 0, 0, 97, 97, 133, 175, 175, 196, 196, 245, 246, 259, 326, 340, 340, 381, 437, 442, 442, 460, 461, 516, 542, 591, 591, 629, 629, 938, 939, 942, 942, 959, 966, 1099, 1108], "ζ = 3/4*": [37, 37, 45, 90, 90, 121, 169, 169, 204, 205, 237, 237, 261, 326, 347, 347, 381, 436, 438, 439, 462, 462, 516, 543, 590, 590, 629, 629, 938, 939, 942, 942, 959, 967, 1103, 1110], "ζ = 3/2": [68, 68, 70, 70, 75, 101, 164, 164, 220, 220, 220, 221, 262, 326, 353, 353, 381, 435, 435, 436, 463, 464, 516, 543, 589, 589, 630, 630, 938, 939, 942, 942, 959, 968, 1108, 1109]}}, "density_of_states": {"bin_width_cm-1": 100, "percent_of_modes": [8, 13, 16, 12, 12, 7, 9, 0, 0, 14, 8, 0]}, "mean_frequency_cm-1": 477, "mean_frequency_by_element_cm-1": {"Ba": 84, "Co": 348, "P": 611, "O": 509}, "debye_temperature_of_the_mean_frequency_K": 916, "widest_gap_cm-1": 263, "branch_groups": [{"branches": 22, "range_cm-1": [0, 489], "kinetic_energy_percent": {"O": 64, "Ba": 14, "Co": 11, "P": 11}}, {"branches": 2, "range_cm-1": [498, 543], "kinetic_energy_percent": {"O": 79, "P": 16}}, {"branches": 4, "range_cm-1": [589, 671], "kinetic_energy_percent": {"O": 68, "P": 23}}, {"branches": 8, "range_cm-1": [934, 1110], "kinetic_energy_percent": {"O": 72, "P": 28}}], "zero_point_energy_meV_per_atom": 88.8, "vibrational_free_energy_meV_per_atom": {"50 K": 89, "100 K": 87, "200 K": 79, "298 K": 65, "600 K": -9, "1000 K": -160}, "vibrational_entropy_J_per_K_mol_atoms": {"50 K": 1.3, "100 K": 4.3, "200 K": 10.8, "298 K": 16.6, "600 K": 30.1, "1000 K": 41.8}, "isochoric_heat_capacity_J_per_K_mol_atoms": {"50 K": 2.6, "100 K": 6.5, "200 K": 12.6, "298 K": 16.4, "600 K": 21.7, "1000 K": 23.6}, "isochoric_specific_heat_at_298_K_J_per_g_K": 0.51, "mean_on_site_force_constant_N_per_m": {"Ba": 71, "Co": 517, "P": 894, "O": 331}, "rms_displacement_along_one_axis_at_298_K_Å": {"Ba": 0.103, "Co": 0.062, "P": 0.066, "O": 0.087}, "rms_displacement_along_one_axis_at_0_K_Å": {"Ba": 0.041, "Co": 0.034, "P": 0.039, "O": 0.056}, "rms_displacement_by_axis_at_298_K_Å": {"Ba": {"c": 0.131, "perpendicular to c": 0.086}, "Co": {"c": 0.074, "perpendicular to c": 0.055}, "P": {"c": 0.074, "perpendicular to c": 0.062}, "O": {"c": 0.098, "perpendicular to c": 0.081}}}, "ground_state": {"method": "r²SCAN+U", "program": "dft", "energy_above_hull_meV_per_atom": 91, "magnetic_order": "antiferromagnetic"}, "notes_on_the_results": {"notes": ["The optical frequencies at Γ are without the shift of the longitudinal modes, which takes none above the highest.", "The zone's boundary is listed only where a wave doubles the cell. The softest mode there has 83% of its kinetic energy on Ba and 11% on O, and moves the atoms mostly along c. Ba moves furthest.", "The forces are those of its calculated antiferromagnetic order at 0 K."]}, "run_times": {"this_property": ["r²SCAN+U single point, 178 runs (spin-polarised): from 14 s (24 atoms, 96 k-points) to 55 s (48 atoms, 48 k-points) on 16 vCPUs (AMD EPYC), summing to 1.8 h.", "PBEsol+U single point, 4 runs (24 atoms, spin-polarised): from 10 s (16 k-points, light settings) to 20 s (36 k-points) on 4 vCPUs (AMD EPYC), summing to 60 s.", "PBEsol+U single point (24 atoms, 128 k-points, spin-polarised): 18 s on 16 vCPUs (AMD EPYC).", "PBEsol+U search for the lowest filling of the orbitals, 2 runs (24 atoms, 12 k-points, spin-polarised, light settings): 10 to 42 s each on 4 vCPUs (AMD EPYC).", "PBEsol+U relaxation (24 atoms, 72 k-points, spin-polarised, 7 steps): 26 s on 16 vCPUs (AMD EPYC).", "PBEsol+U single point with band energies, 2 runs (24 atoms, 128 k-points, spin-polarised): 23 s (bands at 37 k-points) and 42 s (bands at 251 k-points) on 16 vCPUs (AMD EPYC).", "PBEsol+U DFPT permittivity and Born charges with their ground state (24 atoms, 84 k-points, further k-points of its own for the field's response, spin-polarised): 63 s on 16 vCPUs (AMD EPYC).", "phonopy, phonon spectrum and thermal properties from given force constants (12 atoms): 10 s on 4 vCPUs (Intel Xeon).", "phonopy, phonon density of states from given force constants (12 atoms): 6 s on 4 vCPUs (Intel Xeon).", "phonopy, phonon dispersion from given force constants (12 atoms): 3 s on 4 vCPUs (Intel Xeon).", "Together these used 30 vCPU-hours."]}}